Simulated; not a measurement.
{"formula": "CuNbO3", "space_group": "P2_1/c", "property": "elastic stiffness", "method": {"name": "r²SCAN, from the stresses under strains of about 1% with the atoms relaxed, at 0 K", "program": "dft", "known_error": "In our tests of r²SCAN on semiconductors and insulators without moments, the bulk modulus was typically 6% from the measured one (167 crystals), and the shear modulus 4%, mostly too high (57)."}, "notes": ["The constants are the independent ones, in Voigt's notation, with x along a and y in the plane of a and b.", "The first three moduli are a polycrystal's, as Hill's means of Reuss's and Voigt's bounds, and they give the sound speeds and the Debye temperature. The hydrostatic bulk modulus is a single crystal's, in the limit of zero pressure. The minimum conductivity is Cahill's estimate of what vibrations alone would carry in the same solid fully disordered, at high temperature, and isn't the crystal's.", "An elastically stable crystal can still have unstable vibrations.", "The remaining notes are on the crystal's structure and ground state.", "A real form can lie above another if it is made at high pressure or temperature. DFT can also misrank two forms, as r²SCAN puts rutile above anatase, and hcp Co above bcc.", "r²SCAN binds monovalent Cu in oxides too weakly against divalent Cu and the metal, by about 0.1 eV for each Cu atom in our test against measurement. So it makes Cu₂O unstable against CuO and Cu, though the real one is stable.", "r²SCAN puts Cu's and Ag's filled d levels too high, so such a compound's gap is typically 0.8 to 1.5 eV too narrow, and can close."], "caution": "The crystal's structure or ground state is in some doubt; see the notes after the results.", "structure": {"cell": {"a": 5.65, "b": 5.115, "c": 7.685, "beta": 95.35}, "sites": [["Cu", "4e", 0.2403, 0.2303, 0.0025], ["Nb", "4e", 0.2584, 0.7321, 0.2815], ["O", "4e", 0.0527, 0.0646, 0.8079], ["O", "4e", 0.247, 0.6215, 0.0056], ["O", "4e", 0.437, 0.0549, 0.1917]], "relaxed_in": "r²SCAN", "starting_structure": "a measured one from the Crystallography Open Database"}, "values": {"bulk_modulus_GPa": 185, "shear_modulus_GPa": 52.5, "young_modulus_GPa": 144, "poisson_ratio": 0.37, "elastically_stable": true, "elastic_constants_GPa": {"C11": 252, "C12": 171, "C13": 150, "C22": 285, "C23": 146, "C33": 226, "C44": 41.8, "C55": 60.7, "C66": 78.4, "C15": -5.2, "C25": 28.7, "C35": 22.6, "C46": 8.4}, "density_g_per_cm3": 6.14, "hydrostatic_bulk_modulus_GPa": 181, "bulk_modulus_bounds_GPa": [181, 189], "shear_modulus_bounds_GPa": [49.1, 55.8], "universal_anisotropy_index": 0.72, "bulk_over_shear_modulus": 3.52, "young_moduli_along_x_y_z_GPa": [111, 144, 119], "linear_compressibilities_along_x_y_z_per_TPa": [1.26, 1.48, 2.79], "longitudinal_sound_speed_km_per_s": 6.44, "transverse_sound_speed_km_per_s": 2.92, "mean_sound_speed_km_per_s": 3.3, "debye_temperature_K": 440, "minimum_lattice_thermal_conductivity_W_per_m_K": 1.4}, "ground_state": {"method": "r²SCAN", "program": "dft", "energy_above_hull_meV_per_atom": 73, "magnetic_order": "none"}, "notes_on_the_results": {"notes": ["The remaining notes are on the crystal's structure and ground state.", "The crystal's relaxation began in space group Pc with 20 atoms in the primitive cell, and ended within 0.03 Å of the higher symmetry of space group P2_1/c.", "Another structure of this formula, a measured one (COD 1530352) in space group C2/m, lies 41 meV per atom below the crystal."]}, "run_times": {"this_property": ["r²SCAN relaxation in a fixed cell for the elastic constants, 9 runs (20 atoms, 240 k-points): from 26 s (1 step) to 5.7 min (8 steps) on 16 vCPUs, summing to 24 min.", "r²SCAN single point for the elastic constants (20 atoms, 240 k-points): 8 s on 16 vCPUs (AMD EPYC).", "Together these used 6.4 vCPU-hours."]}}